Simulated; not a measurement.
{"formula": "CaY3Cu4", "space_group": "R-3m", "property": "electric field gradients and quadrupole couplings", "method": {"name": "r²SCAN", "program": "dft", "known_error": "In our tests on 74 crystals, 83 quadrupole couplings of various elements lay typically 10% from the measured ones, and within 25% four times in five, though small ones can be far off."}, "notes": ["The gradients are for atoms at rest. Vzz is the tensor's principal value of largest size. A coupling is the size of eQVzz/h, for the isotope's tabulated quadrupole moment Q (Stone, IAEA, INDC(NDS)-0833, 2021). A site's number counts its element's sites in the structure's order."], "caution": "Some of these results are doubtful; see the notes after them.", "values": {"sites": {"Ca": {"Vzz_1e21_V_per_m2": -0.02}, "Y1": {"Vzz_1e21_V_per_m2": 0.43, "asymmetry": 0.0}, "Y2": {"Vzz_1e21_V_per_m2": -0.27, "asymmetry": 0.0}, "Cu1": {"Vzz_1e21_V_per_m2": 0.22, "asymmetry": 0.0, "Vzz_axis": "along c (along its bonds to Ca and Y)", "isotope": "63Cu", "quadrupole_coupling_size_MHz": 1.19, "highest_NQR_line_MHz": 0.593}, "Cu2": {"Vzz_1e21_V_per_m2": -0.3, "asymmetry": 0.0, "Vzz_axis": "along c (towards a neighbouring Y)", "isotope": "63Cu", "quadrupole_coupling_size_MHz": 1.59, "highest_NQR_line_MHz": 0.796}}}, "structure": {"cell": {"a": 4.903, "c": 24.126}, "sites": [["Ca", "3a", 0, 0, 0], ["Y", "3b", 0, 0, 0.5], ["Y", "6c", 0, 0, 0.2514], ["Cu", "6c", 0, 0, 0.129], ["Cu", "6c", 0, 0, 0.3784]], "relaxed_in": "r²SCAN", "starting_structure": "a calculated one from the Alexandria database"}, "ground_state": {"method": "r²SCAN", "program": "dft", "energy_above_hull_meV_per_atom": 51, "magnetic_order": "none"}, "notes_on_the_results": {"notes": ["By Löwdin's projections, Cu1's d orbitals hold 9.71 electrons, and dxy + dx²−y² − (dxz + dyz)/2 − dz² is 0.00, with z along the axis of Vzz; Cu2's d orbitals hold 9.72 electrons, and dxy + dx²−y² − (dxz + dyz)/2 − dz² is +0.01, with z along the axis of Vzz. These counts move charge from anions to cations, so they compare only between sites with like neighbours, and to about 0.03 electron. A positive imbalance makes Vzz more positive, but uneven p orbitals, which aren't counted, often outweigh it.", "At Ca, Y1 and Y2, a coarser mesh of k-points may change the gradient by up to a quarter, or by 0.04 × 10²¹ V/m² where it is small.", "At Ca the asymmetry comes out as 0.00, and 43Ca's coupling and highest NQR line as 0.019 and 0.004 MHz. Only Vzz is given as a value, and it shows only that the gradient is near zero, since in a metal so small a one may be mostly the k-mesh's noise."]}, "run_times": {"this_property": ["r²SCAN single point with electric field gradients, 2 runs (8 atoms): 9 s (1,323 k-points) and 23 s (2,704 k-points) on 16 vCPUs (AMD EPYC).", "r²SCAN single point (8 atoms, 500 k-points): 15 s on 4 vCPUs (AMD EPYC).", "Together these used 9.5 vCPU-minutes."]}}